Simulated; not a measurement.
{"material": "amorphous Ta₃₄La₃₀Ti₂₇Si₉ oxide", "family": "optical oxide films and glasses", "design": {"base": "Ta", "second": "Ti", "second_percent": 27, "third": "Si", "third_percent": 9, "fourth": "La", "fourth_percent": 30}, "nominal_atomic_percent": {"La": 9.93, "O": 66.89, "Si": 2.98, "Ta": 11.26, "Ti": 8.94}, "method": "One cell of this glass, which learned potentials quenched from the melt and DFT then relaxed. One cell's values scatter about the glass's. Springs kept the hot anions from pairing. So fast a quench leaves more disorder than a real glass has, and the composition may really crystallise or unmix. VASP then calculated the cells in r²SCAN+rVV10 at one k-point, without spin. A cell counts as relaxed if no force is over 0.15 eV/Å. A learned potential proposes how the ions follow a strain or a field, and directions in which it slides are pinned. That can leave one cell's modulus a fifth too high. The moduli are Voigt's averages, an upper bound. Neighbours are counted within 1.32 times the cation's usual distance to its three nearest anions, and their means are over the cations. The mean bond length averages each kind of bond's median. The formation energy is from the elements' crystals and molecules, whose runs had their own cutoff and k-meshes, with no correction. The electrons' responses are plain r²SCAN's. The spectrum is of independent electrons on a finer mesh, with the empty bands raised by HSE06's shift. Tauc's line is fitted where α is 30,000 to 200,000 per cm, and no gap is given where it ends well below the cells' lowest transitions. The index is at 633 nm, from ε∞ in a finite field, with that spectrum's dispersion.", "check_against_measurements": {"summary": "Against measurements on dense films and bulk glasses of oxides and oxynitrides, this method's mean error, and its root-mean-square error in a change, were: density 1% low and 5% (45 cases); Young's modulus 18% low and 21% (29 cases); index 1% high and 3% (34 cases); dielectric constant κ 3% low and 37% (76 cases); Tauc gap 13% low and 23% (31 cases, and 1 with no value). Over amorphous materials of all sorts, they were 1% high and 2% for 50 bond lengths, and 1% high and 13% for 53 coordination numbers. No formation energy or thermal conductivity was compared.", "properties": {"density": {"bar": "met", "least_change_taken_as_resolved": "12%"}, "Young's modulus": {"bar": "missed, with an error in a change of 21% (23% among films), against a bar of 11% and 64% for predicting no change", "least_change_taken_as_resolved": "26%"}, "refractive index": {"bar": "missed, with an error in a change of 4.1% among films, against a bar of 3.5% and 19% for predicting no change", "least_change_taken_as_resolved": "7%"}, "dielectric constant κ": {"bar": "missed, with an error in a change of 37% (45% among films), against a bar of 15% and 90% for predicting no change", "least_change_taken_as_resolved": "57%"}, "Tauc gap": {"bar": "missed, with an error in a change of 23%, against a bar of 9% and 39% for predicting no change", "least_change_taken_as_resolved": "26%"}, "mean bond length": {"bar": "missed, with an error in a change of 2.7% among films, against a bar of 2% and 22% for predicting no change", "least_change_taken_as_resolved": "4%"}, "mean coordination number": {"bar": "missed, with an error in a change of 13% (15% among films), against a bar of 10% and 69% for predicting no change", "least_change_taken_as_resolved": "17%"}}}, "known_limit": "In the comparison with measurements, five of nine films with much La or Zr had a calculated κ of 1.6 to 1.8 times the measured one, though two of LaLuO₃ had a third too little. So a rise in κ that comes from adding either may not be real.", "atoms_in_the_cell": {"La": 11, "O": 68, "Si": 3, "Ta": 11, "Ti": 9}, "density_g_per_cm3": 6.344, "youngs_modulus_gpa": 106.969, "mean_coordination": 6.353, "mean_bond_length_angstrom": 2.174, "formation_energy_ev_per_atom": -3.395, "bulk_modulus_gpa": 103.74, "shear_modulus_gpa": 40.27, "failures": [], "structure_from_the_learned_potential": {"cubic_cell_side_angstrom": 11.063, "positions_angstrom": {"La": [[7.014, 9.894, 7.584], [5.414, 4.206, 0.283], [9.015, 2.139, 1.023], [6.404, 4.199, 4.365], [0.3, 0.268, 2.906], [1.841, 9.837, 9.004], [7.714, 5.759, 7.726], [0.314, 4.394, 3.167], [1.81, 1.601, 6.094], [9.279, 9.4, 0.021], [8.087, 9.154, 3.529]], "O": [[5.734, 8.345, 1.398], [8.086, 3.355, 6.24], [7.046, 3.702, 8.92], [9.957, 3.143, 9.899], [4.538, 7.862, 3.796], [7.652, 2.024, 3.985], [4.999, 7.117, 10.053], [5.543, 3.58, 6.691], [3.562, 8.064, 6.351], [1.472, 10.703, 0.734], [5.042, 10.66, 0.497], [6.396, 10.688, 2.944], [1.599, 7.595, 4.133], [3.086, 2.937, 7.712], [8.454, 4.647, 3.283], [3.498, 5.128, 10.435], [6.389, 0.758, 6.137], [10.011, 4.675, 1.11], [4.014, 6.399, 1.546], [7.039, 9.366, 10.057], [6.268, 9.216, 5.281], [10.412, 6.57, 3.041], [8.467, 1.269, 7.861], [11.05, 2.697, 7.443], [3.515, 1.611, 1.477], [10.463, 9.044, 4.051], [0.964, 4.925, 8.663], [5.056, 3.682, 2.498], [6.58, 1.967, 0.926], [7.141, 6.431, 5.45], [3.65, 3.173, 4.986], [10.958, 8.613, 9.708], [2.996, 0.318, 7.537], [9.233, 10.734, 1.967], [0.515, 1.914, 1.178], [4.814, 1.338, 3.619], [2.418, 4.206, 2.395], [9.82, 6.061, 9.706], [3.944, 10.497, 5.149], [3.196, 0.355, 10.082], [9.39, 0.579, 10.299], [0.719, 8.563, 1.832], [0.212, 8.382, 7.027], [8.788, 9.65, 5.958], [3.672, 2.714, 10.089], [1.79, 4.697, 6.055], [5.91, 7.445, 7.434], [5.739, 1.163, 8.577], [8.65, 8.001, 8.255], [10.464, 3.824, 5.23], [3.769, 5.466, 7.969], [2.51, 7.441, 9.203], [10.065, 2.388, 3.144], [7.506, 5.133, 0.488], [4.614, 5.713, 5.338], [10.273, 0.739, 5.182], [4.487, 9.281, 8.894], [1.464, 3.516, 10.576], [3.059, 8.651, 0.351], [10.034, 5.868, 7.133], [6.471, 6.311, 2.761], [0.891, 1.12, 9.571], [10.892, 10.983, 7.621], [1.411, 10.131, 5.283], [1.174, 6.084, 0.259], [8.56, 7.774, 1.634], [1.783, 1.877, 3.768], [2.77, 9.758, 2.851]], "Si": [[5.142, 7.207, 2.385], [0.255, 7.869, 3.27], [2.117, 9.395, 1.432]], "Ta": [[8.435, 5.868, 1.887], [10.981, 4.818, 10.479], [6.839, 2.462, 7.561], [3.376, 2.837, 3.129], [10.625, 9.871, 6.09], [5.414, 0.84, 1.8], [5.346, 8.973, 10.65], [9.219, 2.319, 4.88], [10.16, 1.52, 8.809], [1.99, 1.657, 0.02], [2.933, 8.918, 4.76]], "Ti": [[10.313, 7.463, 8.412], [0.178, 4.507, 6.858], [3.737, 4.506, 6.339], [4.108, 7.395, 8.343], [5.631, 7.375, 5.578], [2.865, 6.693, 0.004], [2.671, 4.153, 9.11], [3.923, 1.342, 8.719], [5.593, 11.061, 4.736]]}}, "structure_relaxed_by_dft": {"cubic_cell_side_angstrom": 11.026, "positions_angstrom": {"La": [[6.961, 9.849, 7.616], [5.58, 4.128, 0.052], [9.036, 2.055, 0.955], [6.328, 4.159, 4.309], [0.311, 0.253, 2.922], [1.862, 9.754, 8.971], [7.728, 5.721, 7.61], [0.349, 4.328, 3.06], [1.816, 1.552, 6.111], [9.277, 9.302, 0.049], [8.007, 9.206, 3.543]], "O": [[5.7, 8.344, 1.447], [8.066, 3.412, 6.227], [6.977, 3.721, 8.897], [9.95, 3.092, 9.83], [4.522, 7.871, 3.811], [7.583, 2.04, 4.007], [4.984, 7.12, 10.113], [5.548, 3.604, 6.651], [3.539, 8.062, 6.328], [1.377, 10.658, 0.677], [5.077, 10.735, 0.598], [6.386, 10.781, 2.967], [1.569, 7.562, 4.114], [3.096, 2.896, 7.716], [8.39, 4.616, 3.297], [3.517, 5.087, 10.476], [6.299, 0.816, 6.174], [9.94, 4.634, 1.079], [3.832, 6.499, 1.622], [7.006, 9.383, 10.099], [6.203, 9.221, 5.309], [10.371, 6.496, 2.99], [8.442, 1.297, 7.805], [10.993, 2.682, 7.338], [3.389, 1.521, 1.527], [10.387, 8.978, 4.036], [0.97, 4.843, 8.633], [5.128, 3.276, 2.26], [6.702, 1.936, 0.766], [7.103, 6.451, 5.372], [3.714, 3.209, 4.948], [10.948, 8.548, 9.673], [3.018, 0.267, 7.525], [9.232, 10.709, 1.945], [0.522, 1.926, 1.207], [4.733, 1.332, 3.684], [2.534, 4.311, 2.5], [9.763, 6.016, 9.63], [3.875, 10.492, 5.137], [3.22, 0.296, 10.078], [9.43, 0.466, 10.183], [0.67, 8.511, 1.79], [0.206, 8.355, 6.986], [8.726, 9.647, 5.954], [3.662, 2.665, 10.098], [1.836, 4.673, 6.05], [5.91, 7.39, 7.432], [5.739, 1.183, 8.615], [8.622, 8.01, 8.24], [10.452, 3.87, 5.151], [3.827, 5.402, 8.008], [2.517, 7.375, 9.176], [9.998, 2.374, 3.115], [7.516, 5.209, 0.428], [4.587, 5.72, 5.325], [10.201, 0.738, 5.147], [4.525, 9.246, 8.888], [1.481, 3.506, 10.599], [3.03, 8.672, 0.305], [10.037, 5.873, 7.076], [6.331, 6.174, 2.697], [0.955, 1.166, 9.483], [10.918, 10.96, 7.559], [1.374, 10.131, 5.217], [1.131, 6.052, 0.248], [8.482, 7.755, 1.726], [1.703, 1.976, 3.781], [2.688, 9.739, 2.824]], "Si": [[5.072, 7.183, 2.392], [0.226, 7.814, 3.24], [2.061, 9.372, 1.394]], "Ta": [[8.416, 5.842, 1.906], [10.924, 4.773, 10.414], [6.821, 2.443, 7.518], [3.326, 2.804, 3.138], [10.579, 9.83, 6.031], [5.443, 1.055, 1.846], [5.293, 9.07, 10.71], [9.193, 2.357, 4.851], [10.175, 1.468, 8.729], [2.0, 1.622, 0.038], [2.912, 8.88, 4.738]], "Ti": [[10.279, 7.439, 8.37], [0.204, 4.499, 6.79], [3.752, 4.503, 6.348], [4.184, 7.335, 8.441], [5.583, 7.364, 5.578], [2.834, 6.663, 0.028], [2.683, 4.118, 9.133], [3.918, 1.302, 8.714], [5.536, 0.021, 4.756]]}}, "run_times": ["melt and quench on the learned potential PET-MAD-S 1.6 (with VASP's single points, to correct its pressure), 6 runs (97 to 103 atoms): 4,787 to 5,941 s each on 4 vCPUs (Intel Xeon).", "r²SCAN+rVV10 relaxation in VASP, 6 runs (97 to 103 atoms): 478 to 2,259 s each on 16 vCPUs (AMD EPYC, Intel Xeon).", "r²SCAN response to a field in VASP, 4 runs (97 to 103 atoms): 1,527 to 3,939 s each on 16 vCPUs (AMD EPYC, Intel Xeon).", "a step, with no result: 5,561 s on 16 vCPUs (AMD EPYC).", "r²SCAN+rVV10 force constants in VASP, 4 runs (97 to 103 atoms): 894 to 1,994 s each on 16 vCPUs (AMD EPYC, Intel Xeon).", "r²SCAN+rVV10 elastic constants in VASP, 6 runs (97 to 103 atoms): 1,249 to 3,313 s each on 16 vCPUs (AMD EPYC, Intel Xeon).", "HSE06 levels in VASP, 4 runs (97 to 103 atoms): 391 to 856 s each on 16 vCPUs (AMD EPYC, Intel Xeon).", "r²SCAN optical spectrum in VASP, 4 runs (97 to 103 atoms): 779 to 1,464 s each on 16 vCPUs (AMD EPYC)."]}